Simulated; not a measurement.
{"formula": "HfTi2MnCo8", "space_group": "R3m", "property": "electric field gradients and quadrupole couplings", "method": {"name": "r²SCAN", "program": "dft", "known_error": "In our tests on 74 crystals, none a known magnet or with a U, 83 quadrupole couplings lay typically 10% from the measured ones, but small ones can be far off, and in four salts with nearly degenerate d orbitals Fe's Mössbauer splittings were mostly 1.6 to 3 times too large."}, "notes": ["The gradients are for atoms at rest. Vzz is the tensor's principal value of largest size. A coupling is the size of eQVzz/h, for the isotope's tabulated quadrupole moment Q (Stone, IAEA, INDC(NDS)-0833, 2021). A site's number counts its element's sites in the structure's order.", "Spin–orbit coupling is left out, which can move the gradients at and beside Hf. In our tests it moved some heavy elements' by next to nothing, and Bi's in Bi₂Se₃ by over half.", "The gradients are those of the magnetic state, whose order, uneven filling of the orbitals or slight distortion can give a site a gradient or an asymmetry that the structure's symmetry forbids. Where it makes a site's atoms differ, the largest is given. An NQR line leaves out the hyperfine field of that order, which would split it.", "The remaining notes are on the crystal's structure and ground state.", "r²SCAN puts the magnetic metals Cr, Fe and Co too low in energy beside many of their compounds, so one that has been made can seem unstable, most of all where that element is among its competing phases.", "r²SCAN can give a metal moments that are too large, or that the real one lacks, and can choose the wrong order."], "caution": "Some of these results are doubtful; see the notes after them.", "values": {"sites": {"Hf": {"Vzz_1e21_V_per_m2": 0.18, "asymmetry": 0.0, "isotope": "177Hf", "quadrupole_coupling_size_MHz": 14.4, "highest_NQR_line_MHz": 3.09}, "Ti1": {"Vzz_1e21_V_per_m2": -0.74, "asymmetry": 0.0, "isotope": "49Ti", "quadrupole_coupling_size_MHz": 4.39, "highest_NQR_line_MHz": 0.941}, "Ti2": {"Vzz_1e21_V_per_m2": 0.02}, "Mn": {"Vzz_1e21_V_per_m2": 0.37, "asymmetry": 0.0, "isotope": "55Mn", "quadrupole_coupling_size_MHz": 2.97, "highest_NQR_line_MHz": 0.892}, "Co1": {"Vzz_1e21_V_per_m2": -4.98, "asymmetry": 0.0, "Vzz_axis": "along c", "isotope": "59Co", "quadrupole_coupling_size_MHz": 50.6, "highest_NQR_line_MHz": 10.8}, "Co2": {"Vzz_1e21_V_per_m2": -5.87, "asymmetry": 0.0, "Vzz_axis": "along c", "isotope": "59Co", "quadrupole_coupling_size_MHz": 59.6, "highest_NQR_line_MHz": 12.8}, "Co3": {"Vzz_1e21_V_per_m2": -5.25, "asymmetry": 0.35, "Vzz_axis": "at 34° to its shortest bond (to Co)", "isotope": "59Co", "quadrupole_coupling_size_MHz": 53.3, "highest_NQR_line_MHz": 11.3}, "Co4": {"Vzz_1e21_V_per_m2": -5.61, "asymmetry": 0.1, "Vzz_axis": "at 34° to its shortest bond (to Co)", "isotope": "59Co", "quadrupole_coupling_size_MHz": 57.0, "highest_NQR_line_MHz": 12.2}}}, "structure": {"cell": {"a": 4.748, "c": 23.325}, "sites": [["Hf", "3a", 0, 0, 0], ["Ti", "3a", 0, 0, 0.1279], ["Ti", "3a", 0, 0, 0.5051], ["Mn", "3a", 0, 0, 0.6259], ["Co", "3a", 0, 0, 0.314], ["Co", "3a", 0, 0, 0.8142], ["Co", "9b", 0.1659, 0.8341, 0.3991], ["Co", "9b", 0.1677, 0.8323, 0.8965]], "relaxed_in": "r²SCAN", "starting_structure": "a calculated one, made by putting other elements into a structure from the Materials Project or the Crystallography Open Database and relaxing it with the learned potential PET-OMat"}, "ground_state": {"method": "r²SCAN", "program": "dft", "energy_above_hull_meV_per_atom": 41, "magnetic_order": "ferrimagnetic"}, "notes_on_the_results": {"notes": ["By Löwdin's projections, Co2's d orbitals hold 7.80 electrons, and dxy + dx²−y² − (dxz + dyz)/2 − dz² is −0.02, with z along the axis of Vzz; Co3's d orbitals hold 7.79 electrons, and dxy + dx²−y² − (dxz + dyz)/2 − dz² is −0.02, with z along the axis of Vzz; Co4's d orbitals hold 7.79 electrons, and dxy + dx²−y² − (dxz + dyz)/2 − dz² is −0.02, with z along the axis of Vzz. These counts move charge from anions to cations, so they compare only between sites with like neighbours, and to about 0.03 electron. A positive imbalance makes Vzz more positive, but uneven p orbitals, which aren't counted, often outweigh it.", "At Hf, Ti1, Ti2 and Mn, a coarser mesh of k-points may change the gradient by up to a quarter, or by 0.04 × 10²¹ V/m² where it is small.", "At Ti2 the asymmetry comes out as 0.00, and 49Ti's coupling and highest NQR line as 0.103 and 0.022 MHz. Only Vzz is given as a value, and it shows only that the gradient is near zero, since in a metal so small a one may be mostly the k-mesh's noise."]}, "run_times": {"this_property": ["r²SCAN single point with electric field gradients, 2 runs (12 atoms, spin-polarised): 73 s (784 k-points) and 1.8 min (1,323 k-points) on 16 vCPUs (AMD EPYC).", "r²SCAN single point (12 atoms, 784 k-points, spin-polarised): 70 s on 16 vCPUs (AMD EPYC).", "Together these used 66 vCPU-minutes."]}}